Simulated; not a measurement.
{"formula": "Ti4TaPd3", "space_group": "Pmmm", "property": "magnetic moments under pressure", "method": {"name": "r²SCAN, from cells of slightly less and more volume with the shape and atoms relaxed, at 0 K", "program": "dft", "known_error": "In our tests of r²SCAN on three strongly magnetic metals, the net moment's fall with pressure was within 12% of the measured one in two of them, but three times too small in YFe₂, and in 29 crystals whose d ln m/d ln V was 1 or more, another meta-GGA found no magnetic order in half, and typically differed by a factor of two in the rest."}, "notes": ["The values leave out spin–orbit coupling.", "The remaining notes are on the crystal's structure and ground state.", "r²SCAN can give a metal moments that are too large, or that the real one lacks, and can choose the wrong order."], "caution": "The crystal's structure or ground state is in some doubt; see the notes after the results.", "values": {"log_moment_slope_with_log_volume": 1.05, "hydrostatic_bulk_modulus_GPa": 158}, "structure": {"cell": {"a": 2.993, "b": 3.537, "c": 12.109}, "sites": [["Ti", "2q", 0, 0, 0.1318], ["Ti", "2q", 0, 0, 0.3817], ["Ta", "1f", 0.5, 0.5, 0], ["Pd", "1h", 0.5, 0.5, 0.5], ["Pd", "2t", 0.5, 0.5, 0.2601]], "relaxed_in": "r²SCAN", "starting_structure": "a calculated one from the Alexandria database"}, "ground_state": {"method": "r²SCAN", "program": "dft", "energy_above_hull_meV_per_atom": 55, "magnetic_order": "antiferromagnetic"}, "notes_on_the_results": {"notes": ["With 2% less and more volume (steps of 0.02 in ln V), and the shape and atoms relaxed, in the same magnetic order, the pressure changes by +3.28 and −3.03 GPa, which is a bulk modulus of 158 GPa. Each 1% of volume changes a by 0.48%, b by 0.13% and c by 0.39%.", "The integral of the spin density's size, which is 0.24 μB per atom, changes by −2.19% when squeezed and by +2.01% when stretched, so d ln m/d ln V is 1.05.", "The remaining notes are on the crystal's structure and ground state.", "The crystal's relaxation began in space group P4/mmm with 8 atoms in the primitive cell, and didn't keep that symmetry.", "The pattern of the opposed spins is in doubt, since the order that was lowest in rougher runs seems to lack a change of structure by which the ground state gained."]}, "run_times": {"this_property": ["r²SCAN relaxation in a fixed cell, 8 runs (16 atoms, 330 k-points, spin-polarised): from 39 s to 2.1 min (both of those: 3 steps) on 16 vCPUs, summing to 9.7 min."]}}